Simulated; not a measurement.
{"property": "capture of carriers at a defect's level", "host": "α-Al₂O₃", "formula": "Al2O3", "space_group": "R-3c", "defect": "Y on a site of Al next to Y on a site of Al", "symbol": "Y_Al–Y_Al", "level": "(0/-1)", "series": ["Capture at the levels of Y_Al–Y_Al in α-Al₂O₃", "Capture at the (0/-1) level of Y_Al in α-Al₂O₃, alone and with a neighbouring defect"], "method": "Every value is calculated by DFT, and not measured, in our plane-wave PAW DFT code. Each is under its method's name: the screened hybrid HSE06; DD-r²SCAN, which is r²SCAN with a share of 1/ε∞ = 0.322 of unscreened exact exchange; the middle-range hybrid HISS; or plain r²SCAN, whose gap is too narrow. The cell has 190 sites, on r²SCAN's lattice, with one mean-value k-point and smooth cutoffs centred on 510 eV (HSE06 and HISS) and 540 eV (DD-r²SCAN and r²SCAN). Each charge's start came from a search of many sites, shapes and spins in r²SCAN and HSE06, on an earlier build. HSE06 relaxed those starts. To find two states that a downhill path joins, one charge's structure is then given the other charge and relaxed. Each method relaxed both states at those spins, and followed each along the line through the minima, with closed shells kept unpolarised. Lower electronic states were searched for at both minima's structures, and not at the other points. The points take a looser SCF tolerance than the default, which moved a test's energy by under 0.2 meV. Where the carrier leaves its orbital on the defect, the difference of the two curves is extended as a straight line. Levels have Kumagai and Oba's correction (Phys. Rev. B 89, 195205), and count from that method's own band edges. The ions beyond the cell are added, as a second vibration that a point charge displaces, to the relaxation energies, Huang–Rhys factors, light, barriers and cross-sections. Cross-sections follow Alkauskas, Yan and Van de Walle (Phys. Rev. B 90, 075202), on each method's anharmonic curves. All take HSE06's electron–phonon coupling with the bands within 26 meV of the edge, uncorrected for the cell's charge, and a point charge's Sommerfeld factor at HSE06's harmonic mean mass. That analysis is by our own code. There is no spin–orbit coupling, dispersion term, vibrational entropy or narrowing of the gap by vibrations.", "lab_check": {"result": "This kind missed most of the marks that were set before it was compared with measurements. Only its levels passed. The figures are HSE06's, mostly for Si, Ge and GaN, and no gate oxide or silicon nitride was checked.", "levels": "Passed in HSE06 and DD-r²SCAN, and missed in the other two. 55 of 57 were found, and missed by 0.13 eV on average (10% of the gap), and by up to 0.67. DD-r²SCAN's missed by 0.13, HISS's by 0.18 and r²SCAN's by 0.28. Differences within a host missed by 0.14 eV, which is 90% of their mean size, though those over 0.2 eV had the right sign in 93% of pairs. The only three in oxides (Ga₂O₃ and ZnO) were all about 0.4 eV too shallow (34 to 71% of their depth). HSE06's gaps of GaN and AlN are 8% too narrow, and the other hybrids' 5 to 16% too wide. Oxides' gaps may be further off.", "relaxation_energies": "Missed. 20 were too large by 0.17 eV on average (53% of the measured mean), as an offset and not a factor, and the other hybrids' were larger still. In GaN about 0.07 eV of that comes from how the measured ones are defined. Changes within a host were good to 28%, and those over 0.1 eV had the right sign in 96% of pairs. Ten phonon energies were 37% too low, largely as they leave out the ions beyond the cell.", "light": "Missed. All 16 energies were too low, by 0.45 eV on average (17%; DD-r²SCAN's missed by 12% and HISS's by 11%) and by up to 1.3 in ZnO, though changes over 0.2 eV within a host all had the right sign. Ten widths in GaN were within 11% on average, but their order was unreliable.", "cross_sections": "Missed badly. 30 of 44 got a value. The 16 that release under three times their relaxation energy were off by a median factor of 10, and by up to 10⁵. The other 14 were off by a median factor of about 6,000, and by up to 10¹⁰ or more, nearly all too low, as were all 7 at attractive centres.", "barriers": "Missed. The cross-sections' own had a value for only 11, which missed by 0.02 eV on average, or as much as their size. Of the 16 classical barriers on the curves, 8 were under 0.1 eV, and the rest were 0.12 to 2.3 eV. So a high barrier or a small cross-section here doesn't show that the real capture is slow."}, "known_error": "A random sample, of 69 levels of 25 defects, was repeated in HSE06 in a cell about twice as large, at one k-point. In gaps over 2 eV the levels moved by 0.3% of the gap on average, the relaxation energies by 1.5% of their mean and the barriers by 5% of theirs. In narrower gaps those were 1.3%, 7% and 27%, the last mostly in a few cases. Cross-sections typically moved under twofold, but at worst by over 10⁵ (in Ge). By the later, fuller set of those repeats, about one in nine distances between the minima, and one in seven Huang–Rhys factors, moved by 10% or more. Searching 26 crossings in all coordinates changed their barriers by about 20% of their mean, and lowered 5 by over 0.1 eV. In a small cell, VASP's HSE06 repeated 172 sums of the two relaxation energies to 0.3% of their mean in the wider gaps, and to 0.5% in the narrower. In one more it ended in another electronic state, and was 55% higher. A barrier that rests on an extended curve is rough. Searching 61 defects again, with three times the random moves, found a lower state at 7 of their 183 stable charges (4%).", "definitions": "Q is the mass-weighted distance along the straight line from the higher charge's minimum (x = 0) to the lower's (x = 1). A charge's relaxation energy is its energy at the other's structure above its own minimum. Its phonon energy is from the cell's curvature along Q about that minimum, and its Huang–Rhys factor counts the phonons in its relaxation. A barrier on the curves is the least classical energy at which the two states meet, with the carrier at its band's edge. Tunnelling or a crossing off the line can make a real activation energy far lower, and a repulsive centre's field adds to it. Marcus's is (released − λ)²/4λ, for the mean relaxation energy λ, where the two are within twofold. A capture is inverted if it releases more than the final charge's relaxation energy. Light's energies are vertical ones, between the level and that band's edge. They're given where they lie in the gap and both charges keep the carrier on the defect, and don't show that it glows. A width is at half height, for a Gaussian. It takes one vibration along the line for all those in the cell, and so is narrower than they would give wherever soft and stiff ones both take part. A cross-section is for direct capture by many phonons alone, into one final structure, and is the coefficient over √(3kT/m), with the density-of-states mass. It leaves out capture through excited or hydrogen-like states, other vibrations, Auger capture and light, so a real one can be far larger. The carrier is taken to be in its band, though many oxides trap holes by themselves. A host's atom between the sites, with an empty site beside it, has sometimes just swung aside by about 1 Å, with its bonds whole. A small v is a vacancy.", "band_gap_eV": {"HSE06": 8.11, "DD-r²SCAN": 10.15, "HISS": 9.45, "r²SCAN": 7.15}, "level_above_valence_band_eV": {"HSE06": 7.86, "DD-r²SCAN": 9.01, "HISS": 8.65, "r²SCAN": 7.02}, "distance_between_the_minima_u½Å": {"HSE06": 2.97, "DD-r²SCAN": 3.05, "HISS": 3.02, "r²SCAN": 3.02}, "longest_move_of_an_atom_Å": {"HSE06": 0.23, "DD-r²SCAN": 0.24, "HISS": 0.23, "r²SCAN": 0.24}, "part_of_each_relaxation_energy_from_ions_beyond_the_cell_eV": 0.39, "states": [{"charge": 0, "net_spin_μB": 0, "structure_in_HSE06": "One Y lies 0.31 Å from a 6-fold site of Al, with 7 O at 2.06 to 3.06 Å. One Y lies 0.34 Å from a 6-fold site of Al, with 8 O at 2.05 to 3.06 Å. Those two atoms are 3.53 Å apart.", "relaxation_energy_eV": {"HSE06": 1.52, "DD-r²SCAN": 1.64, "HISS": 1.62, "r²SCAN": 1.51}, "phonon_energy_meV": {"HSE06": 33, "DD-r²SCAN": 34, "HISS": 34, "r²SCAN": 32}, "Huang_Rhys_factor": {"HSE06": 38.0, "DD-r²SCAN": 41.0, "HISS": 40.0, "r²SCAN": 38.0}}, {"charge": -1, "net_spin_μB": 1, "structure_in_HSE06": "One Y lies 0.34 Å from a 6-fold site of Al, with 7 O at 2.08 to 3.05 Å. One Y lies on a 6-fold site of Al, with 7 O at 2.09 to 3.02 Å. Those two atoms are 3.24 Å apart.", "relaxation_is_a_rough_one_from_an_extended_curve_in": "HSE06, DD-r²SCAN, HISS and r²SCAN", "relaxation_energy_eV": {"HSE06": 1.48, "DD-r²SCAN": 1.6, "HISS": 1.56, "r²SCAN": 1.43}, "phonon_energy_meV": {"HSE06": 35, "DD-r²SCAN": 36, "HISS": 36, "r²SCAN": 34}, "Huang_Rhys_factor": {"HSE06": 35.0, "DD-r²SCAN": 37.0, "HISS": 36.0, "r²SCAN": 34.0}}], "electron_capture": {"reaction": "Y_Al–Y_Al(0) + e⁻ → Y_Al–Y_Al(-1)", "centre": "neutral", "energy_released_eV": {"HSE06": 0.26, "DD-r²SCAN": 1.14, "HISS": 0.8, "r²SCAN": 0.13}, "barrier_rests_on_an_extended_curve_in": "HSE06, DD-r²SCAN and r²SCAN", "barrier_on_the_curves_eV": {"DD-r²SCAN": 0.04}, "Marcus's_barrier_eV": {"HSE06": 0.26, "DD-r²SCAN": 0.04, "HISS": 0.1, "r²SCAN": 0.31}, "absorbed_light_that_frees_the_carrier_eV": {"HSE06": 1.78, "DD-r²SCAN": 2.78, "HISS": 2.41, "r²SCAN": 1.64}, "direct_multiphonon_cross_section_at_300_K_cm²": {"HSE06": 5e-18, "DD-r²SCAN": 2.2e-14, "HISS": 2.2e-15, "r²SCAN": 7e-19}, "its_range_among_the_hybrids_in_decades": 3.6, "in_HSE06": {"coupling_eV_per_u½Å": 0.089, "coupling_taken_at": "Y_Al–Y_Al(-1)", "Sommerfeld_factor_at_300_K": 1.0, "coefficient_at_300_K_cm³_per_s": 9.4e-11, "cross_section_cm²": {"150 K": 6.4e-20, "450 K": 4e-17}, "its_activation_energy_near_300_K_eV": 0.15}}, "hole_capture": {"reaction": "Y_Al–Y_Al(-1) + h⁺ → Y_Al–Y_Al(0)", "centre": "attractive", "energy_released_eV": {"HSE06": 7.86, "DD-r²SCAN": 9.01, "HISS": 8.65, "r²SCAN": 7.02}, "barrier_on_the_curves_eV": {"HSE06": "over 2.5", "DD-r²SCAN": "over 2.5", "HISS": "over 2.5", "r²SCAN": "over 2.5"}, "Marcus's_barrier_eV": {"HSE06": "over 2.5", "DD-r²SCAN": "over 2.5", "HISS": "over 2.5", "r²SCAN": "over 2.5"}, "emitted_light_eV": {"HSE06": 6.34, "DD-r²SCAN": 7.37, "HISS": 7.03, "r²SCAN": 5.51}, "its_width_at_0_K_eV": {"HSE06": 0.66, "DD-r²SCAN": 0.67, "HISS": 0.67, "r²SCAN": 0.65}, "doubts_on_the_cross_section": "In HSE06 the capture releases over three times its relaxation energy, where one vibration gives far too little, and other routes usually take over. An attractive centre often captures much faster through its hydrogen-like states.", "direct_multiphonon_cross_section_at_300_K_cm²": {"HSE06": "under 1e-24", "DD-r²SCAN": "under 1e-24", "HISS": "under 1e-24", "r²SCAN": "under 1e-24"}, "in_HSE06": {"coupling_eV_per_u½Å": 0.096, "coupling_taken_at": "Y_Al–Y_Al(-1)", "Sommerfeld_factor_at_300_K": 15.0}}, "agreement_between_methods": {"the_level_lies": {"in the gap's upper half": "HSE06, DD-r²SCAN, HISS and r²SCAN"}, "the_lower_barrier_on_the_curves_is": {"the electron's": "HSE06, DD-r²SCAN, HISS and r²SCAN"}, "the_electron's_capture_is": {"not inverted": "HSE06, DD-r²SCAN, HISS and r²SCAN"}, "the_hole's_capture_is": {"inverted": "HSE06, DD-r²SCAN, HISS and r²SCAN"}, "range_of_λ_among_the_hybrids_as_percent_of_its_mean": 8}, "atoms_in_HSE06": {"orbital_that_takes_the_carrier": "By Löwdin's projections at x = 0.5 and one k-point, which can make like atoms differ, it has 36% on Y1 (mostly d) and 35% on Y2 (mostly d), and 3% on the half of the atoms that is furthest from the defect.", "bonds_and_near_distances_that_change_most_Å_from_0_to_-1": ["Y1–Y2 3.53 → 3.24", "O13–Y2 3.058 → 3.322", "O12–Y2 3.032 → 3.277", "O6–Y1 3.058 → 3.247", "O14–Y2 3.083 → 3.243", "Al1–O6 1.931 → 1.786", "O15–Y2 3.151 → 3.016"], "columns": "atom | place at x = 0, in Å from the defect's middle | move to x = 1, in Å | moments at x = 0 and 1, in μB | Bader charges likewise", "nearest_atoms": ["Y1 | 0.01 -1.39 -1.10 | -0.01 0.06 0.03 | 0.00 0.30 | 2.21 1.91", "Y2 | -0.01 1.39 1.10 | -0.02 -0.15 -0.18 | 0.00 0.29 | 2.21 1.94", "O1 | 0.93 3.13 1.63 | -0.04 -0.09 0.00 | 0.00 0.01 | -1.65 -1.68", "O2 | -0.98 0.34 -0.59 | -0.16 0.04 -0.16 | 0.00 0.04 | -1.58 -1.61", "O3 | -1.99 1.24 1.67 | 0.00 -0.01 0.00 | 0.00 0.01 | -1.65 -1.67", "O4 | -1.07 -3.05 -0.52 | 0.00 0.01 0.01 | 0.00 0.00 | -1.65 -1.66", "O5 | 2.00 -1.56 -0.54 | 0.02 -0.02 0.02 | 0.00 0.03 | -1.66 -1.69", "O6 | 1.08 -0.33 1.57 | 0.09 0.06 0.20 | 0.00 0.07 | -1.66 -1.72", "O7 | 0.73 -0.06 -2.80 | 0.00 0.01 -0.01 | 0.00 0.00 | -1.67 -1.68", "O8 | 0.82 -2.70 -2.79 | 0.01 0.00 0.00 | 0.00 0.01 | -1.68 -1.69", "O9 | -1.51 -1.46 -2.79 | -0.02 0.01 -0.02 | 0.00 0.01 | -1.68 -1.68", "O10 | 1.52 1.26 -0.62 | 0.04 0.05 -0.05 | 0.00 0.04 | -1.68 -1.70", "O11 | -0.69 2.77 -0.64 | -0.01 0.01 -0.05 | 0.00 0.00 | -1.68 -1.68", "O12 | -0.89 2.69 3.69 | -0.01 0.00 0.04 | 0.00 0.00 | -1.72 -1.73", "O13 | 1.63 1.43 3.67 | 0.04 0.02 0.08 | 0.00 0.00 | -1.72 -1.73", "O14 | -1.43 4.08 1.60 | -0.01 0.01 0.00 | 0.00 0.00 | -1.72 -1.73", "O15 | -1.61 -1.30 1.53 | 0.02 0.02 0.00 | 0.00 0.01 | -1.72 -1.73", "Al1 | 2.43 -0.11 2.93 | 0.03 0.01 0.07 | 0.00 0.01 | 2.59 2.58"]}, "curves_in_HSE06": {"columns": "x | Q in u½Å | the cell's energy in eV above its own minimum, of Y_Al–Y_Al(0) | of Y_Al–Y_Al(-1). Brackets mark a point that the curve leaves out, as one charge's electrons are changing their state there or before it, and a dash one that wasn't obtained.", "points": ["-1.44 | -4.28 | 2.614 | (3.300)", "-1.07 | -3.19 | 1.412 | (2.122)", "-0.71 | -2.12 | 0.610 | (1.339)", "-0.35 | -1.05 | 0.145 | (0.882)", "0.00 | 0.00 | 0.000 | (0.713)", "0.25 | 0.74 | 0.071 | (0.562)", "0.50 | 1.49 | 0.282 | 0.283", "0.75 | 2.23 | 0.633 | 0.076", "1.00 | 2.97 | 1.126 | 0.000", "1.35 | 4.00 | 2.050 | 0.162", "1.66 | 4.93 | 3.147 | 0.617", "1.97 | 5.87 | 4.529 | 1.414", "2.30 | 6.83 | 6.252 | 2.612"]}, "host_crystal": {"primitive_cell_Å": ["-4.7596 0.0000 0.0000", "2.3798 -4.1219 0.0000", "-2.3798 1.3740 4.3321"], "supercell_matrix": [[-2, -3, -1], [0, 2, -1], [3, 0, -1]], "nearest_image_Å": 12.7, "means_over_directions_in_r²SCAN": {"optical_permittivity": 3.1, "static_permittivity": 10.1, "mean_longitudinal_optical_phonon_meV": 108}, "masses_of_one_band_and_valley_in_HSE06": {"electron": {"density_of_states": 0.38, "harmonic_mean": 0.38}, "hole": {"density_of_states": 2.1, "harmonic_mean": 0.9}}}, "run_times": ["HSE06 relaxation and search for lower electronic states in our DFT code, 3 runs (190 atoms): 20 to 22 s each on one H100.", "HSE06 in our DFT code: both charges' relaxations, the points of both curves, and the searches for lower electronic states (190 atoms): 161 s on one H100.", "HSE06 relaxation of the perfect supercell, and band edges in the primitive cell, in our DFT code (190 atoms): 22 s on one H200.", "HSE06 electron–phonon couplings with the band edges in our DFT code (190 atoms): 69 s on one H100.", "DD-r²SCAN in our DFT code: both charges' relaxations, the points of both curves, and the searches for lower electronic states (190 atoms): 193 s on one H100.", "DD-r²SCAN relaxation of the perfect supercell, and band edges in the primitive cell, in our DFT code (190 atoms): 14 s on one H200.", "HISS in our DFT code: both charges' relaxations, the points of both curves, and the searches for lower electronic states (190 atoms): 179 s on one H100.", "HISS relaxation of the perfect supercell, and band edges in the primitive cell, in our DFT code (190 atoms): 28 s on one H200.", "r²SCAN in our DFT code: both charges' relaxations, the points of both curves, and the searches for lower electronic states (190 atoms): 766 s on 32 vCPUs (Intel Xeon Platinum 8488C).", "r²SCAN relaxation of the perfect supercell, and band edges in the primitive cell, in our DFT code (190 atoms): 12 s on 32 vCPUs (AMD EPYC)."]}